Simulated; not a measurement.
{"formula": "VNi2", "space_group": "Immm", "property": "lattice thermal conductivity", "of": {"temperature_K": 300}, "method": {"name": "the phonons' Boltzmann equation with three-phonon, four-phonon and isotope scattering but none by electrons, and wave-like tunnelling between branches, on forces from r²SCAN", "program": "The DFT code, phono3py 4.13 and FourPhonon 1.3, with our own scripts for the force constants", "known_error": "In our test on six metals, against the lattice's part in published calculations that have the electrons' scattering, three came within 15% and three were about 2 to 4 times too high, and four carbides and nitrides that we checked for their high values were 4 to 9 times too high."}, "notes": ["The conductivity is a mean over directions, for the perfect lattice as it is at 0 K, whether or not that survives to this temperature.", "The force constants were fitted to the forces in 114 randomly displaced supercells, without the long-range forces of Born charges, which need a gap.", "In r²SCAN the crystal has no gap, or one of under 0.1 eV. Heat that electrons carry, which is most of a good metal's, is left out, and so is their scattering of phonons. In our test, InAs, InSb and black phosphorus, whose calculated gaps are under 0.1 eV, came within 13% of their measured conductivities. Cu, TiC and θ-TaN came within 15% of the lattice's part in published calculations that have that scattering, but W was 4 times as high. Al was about 2 to 3.5 times as high as published even without it.", "The strongest bonds set the cubic forces' share, which says little of a loosely held atom.", "The carriers' medians are weighted by the heat that each mode carries, and that of the free path needn't be the product of the other two. These medians follow whichever modes still carry the heat, so more scattering can raise them.", "Branches are counted from the lowest at each wavevector.", "The phonons' mesh has 5,474 wavevectors, and a listed mode's share of the heat is that of all its equivalent wavevectors together. The modes nearest Γ also stand for the longer waves that the mesh misses, so their shares, and those of the lowest frequencies, depend on the mesh.", "The grains' walls are taken to scatter every phonon.", "The heat capacity and the diffusivity too are the vibrations' alone.", "The supercells' electrons are smeared by 0.2 eV, which weakens any anomaly that comes from the Fermi surface.", "Wavevectors q are in the reciprocal axes of the conventional cell."], "values": {"conductivity_W_per_m_K": 31, "conductivity_by_axis_W_per_m_K": {"a": 38, "b": 29, "c": 25}, "isotopically_pure_conductivity_W_per_m_K": 34, "conductivity_in_100_nm_grains_W_per_m_K": 24, "lattice_thermal_diffusivity_mm2_per_s": 9.0, "isochoric_heat_capacity_MJ_per_m3_K": 3.41, "heat_carriers": {"median_free_path_nm": 20, "median_speed_km_per_s": 2.8, "median_lifetime_ps": 7.2, "percent_of_heat_capacity_that_carries_half_the_heat": 11}, "frequency_below_which_heat_is_carried_cm-1": {"50%": 156, "90%": 237}, "percent_of_heat_by_frequency_cm-1": {"0 to 50": 8, "50 to 100": 15, "100 to 150": 23, "150 to 200": 29, "200 to 250": 19, "250 to 300": 5, "over 300": 2}, "percent_of_heat_by_branch": {"1": 21, "2": 21, "3": 23, "4": 11, "5": 8, "6": 8, "7 to 9": 9}, "modes_that_carry_the_most_heat": [{"branch": 3, "at": "q = (0, 1/17, 0)", "equivalent_wavevectors": 2, "frequency_cm-1": 34, "speed_km_per_s": 6.0, "lifetime_ps": 140, "percent_of_heat": 1.4}, {"branch": 3, "at": "q = (1/23, 0, 1/7)", "equivalent_wavevectors": 4, "frequency_cm-1": 51, "speed_km_per_s": 6.0, "lifetime_ps": 53, "percent_of_heat": 1.0}, {"branch": 3, "at": "q = (1/23, 1/17, 1/7)", "equivalent_wavevectors": 8, "frequency_cm-1": 69, "speed_km_per_s": 6.6, "lifetime_ps": 18, "percent_of_heat": 0.7}, {"branch": 3, "at": "q = (0, 0, 1/7)", "equivalent_wavevectors": 2, "frequency_cm-1": 44, "speed_km_per_s": 6.8, "lifetime_ps": 41, "percent_of_heat": 0.7}, {"branch": 3, "at": "q = (0, 1/17, 1/7)", "equivalent_wavevectors": 4, "frequency_cm-1": 61, "speed_km_per_s": 7.1, "lifetime_ps": 18, "percent_of_heat": 0.5}, {"branch": 1, "at": "q = (1/23, 1/17, 1/7)", "equivalent_wavevectors": 8, "frequency_cm-1": 27, "speed_km_per_s": 3.7, "lifetime_ps": 35, "percent_of_heat": 0.5}, {"branch": 3, "at": "q = (1/23, 1/17, 0)", "equivalent_wavevectors": 4, "frequency_cm-1": 56, "speed_km_per_s": 6.9, "lifetime_ps": 16, "percent_of_heat": 0.4}, {"branch": 3, "at": "q = (1/23, 1/17, 2/7)", "equivalent_wavevectors": 8, "frequency_cm-1": 100, "speed_km_per_s": 6.5, "lifetime_ps": 12, "percent_of_heat": 0.4}], "heat_capacity_weighted_anharmonic_linewidth_percent_of_frequency": 0.49, "cubic_forces_at_classical_thermal_displacements_percent_of_harmonic": 14, "four_phonon_percent_of_heat_carrying_phonons_scattering": 10, "tunnelling_percent_of_conductivity": 0}, "structure": {"cell": {"a": 2.501, "b": 3.534, "c": 7.535}, "sites": [["V", "2a", 0, 0, 0], ["Ni", "4i", 0, 0, 0.3318]], "relaxed_in": "r²SCAN", "starting_structure": "a measured one from the Crystallography Open Database"}, "ground_state": {"method": "r²SCAN", "program": "dft", "energy_above_hull_meV_per_atom": 0, "magnetic_order": "none"}, "notes_on_the_results": {"notes": ["The conductivity would be 16% higher without four-phonon scattering, and 11% lower in the relaxation-time approximation.", "Our own correction for the longest sound waves, which phono3py's mesh samples poorly, gives 3% of the conductivity.", "A separate calculation of its harmonic spectrum, by frozen waves, found no imaginary mode at its own wavevectors."]}, "run_times": {"this_property": ["Drawing of randomly displaced supercells: 1 s on 4 vCPUs (Intel Xeon).", "r²SCAN single point, 112 runs: from 14 s (18 atoms, 90 k-points) to 2.0 min (30 atoms, 160 k-points) on 16 vCPUs, summing to 71 min.", "r²SCAN single point, 6 runs (18 atoms): from 39 s to 1.7 min (both of those: 72 k-points) on 4 vCPUs, summing to 7.9 min.", "phono3py and FourPhonon, phonon Boltzmann transport with three-phonon scattering and randomly sampled four-phonon processes, after a fit of force constants to given forces (3 atoms, 5,474 three-phonon q-points): 6.7 min on 16 vCPUs (AMD EPYC).", "Together these used 21 vCPU-hours."]}}